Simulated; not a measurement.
{"formula": "TaMnP", "space_group": "P2_1/m", "property": "relaxed structure and formation energy", "method": {"name": "r²SCAN", "program": "dft", "known_error": "On magnetic metals in our tests, it missed measured formation enthalpies by 0.08 eV per atom and volumes by 2% on average. Its competing phases and elements may have used any of our builds. Put on one zero, their energies agreed within 0.13 meV per atom in nine of ten, but about one magnetic run in fifty ended in another state."}, "notes": ["A learned potential took the relaxation's first steps, and DFT finished it. No distortion of lower symmetry was looked for, except any that an order of spins or orbitals brings, so the crystal may be unstable against one.", "The values with spin–orbit coupling rest on a further run, with no atom moved and the spins started along c. All the others leave it out.", "The hull is built from a list of measured and predicted phases of these elements, in the same method. Most of those were relaxed by a learned potential and then loosely by DFT, which in a few left the potential's cell as it was.", "In our tests the cohesive energies of 22 transition metals missed by 0.4 eV per atom on average, and a compound carries its elements' errors in proportion.", "The states at the Fermi level are averaged over about 0.1 eV.", "A label such as Ta1 counts that element's sites, in the structure's order.", "The formation energy is relative to bcc Ta, antiferromagnetic δ-Mn (lower in r²SCAN than its usual form) and black P (measured enthalpies usually start from red P or else from white P, which lies higher).", "r²SCAN can give a metal moments that are too large, or that the real one lacks, and can choose the wrong order."], "values": {"formation_energy_eV_per_atom": -0.758, "energy_above_hull_meV_per_atom": 22, "cohesive_energy_eV_per_atom": 5.61, "band_gap_eV": 0.0, "states_at_fermi_level_per_eV_per_atom": 0.41, "unenhanced_sommerfeld_coefficient_mJ_per_K2_per_mol_of_atoms": 0.96, "density_g_per_cm3": 11.15, "volume_Å3_per_atom": 13.25, "magnetic_order": "ferrimagnetic", "kind_of_order_is_decided_in_this_method": true, "net_moment_μB_per_formula_unit": 0.62, "formation_energy_with_spin_orbit_eV_per_atom": -0.755, "band_gap_with_spin_orbit_eV": 0.0, "states_at_fermi_level_with_spin_orbit_per_eV_per_atom": 0.41, "dimensions_of_bonding": 3, "is_polar": false, "nearest_neighbours_Å": {"Mn–P": 2.31, "Ta–P": 2.56}, "neighbours": {"Ta1": "5 P (2 at 2.57, 1 at 2.58 and 2 at 2.60 Å), 7 Mn at 2.76 to 2.90 Å and 5 Ta at 3.26 to 3.46 Å", "Ta2": "5 P (4 at 2.58 and 1 at 2.63 Å), 5 Mn (2 at 2.79, 2 at 2.83 and 1 at 3.03 Å) and 7 Ta at 3.09 to 3.46 Å", "Ta3": "5 P (1 at 2.56, 2 at 2.58 and 2 at 2.59 Å), 6 Mn at 2.79 to 3.14 Å and 4 Ta (2 at 3.11, 1 at 3.26 and 1 at 3.35 Å)", "Mn1": "4 P (2 at 2.34, 1 at 2.35 and 1 at 2.40 Å), 3 Mn (2 at 2.58 and 1 at 2.69 Å) and 5 Ta (2 at 2.76, 2 at 2.79 and 1 at 2.95 Å) [MnP₄ tetrahedron, angles 95 to 119°]", "Mn2": "4 P (2 at 2.31, 1 at 2.41 and 1 at 2.44 Å), 2 Mn at 2.63 Å and 6 Ta (4 at 2.79, 1 at 2.90 and 1 at 3.03 Å) [MnP₄ tetrahedron, angles 97 to 119°]", "Mn3": "4 P (2 at 2.34, 1 at 2.39 and 1 at 2.40 Å), 1 Mn at 2.69 Å and 7 Ta at 2.81 to 3.14 Å [MnP₄ tetrahedron, angles 96 to 117°]", "P1": "5 Mn (4 at 2.34 and 1 at 2.35 Å) and 4 Ta (1 at 2.56, 1 at 2.58 and 2 at 2.59 Å)", "P2": "3 Mn (1 at 2.39, 1 at 2.40 and 1 at 2.41 Å) and 6 Ta (2 at 2.57 and 4 at 2.58 Å)", "P3": "4 Mn (2 at 2.31, 1 at 2.40 and 1 at 2.44 Å) and 5 Ta (2 at 2.58, 2 at 2.60 and 1 at 2.63 Å)"}, "lowest_mixture_of_other_formulas": [{"formula": "Ta5Mn4P4", "space_group": "I4/m", "share_of_atoms": 0.722, "formation_energy_eV_per_atom": -0.714, "structure_is_by_analogy": true}, {"formula": "Mn2P", "space_group": "Pnma", "share_of_atoms": 0.167, "formation_energy_eV_per_atom": -0.553, "structure_is_by_analogy": true}, {"formula": "TaP", "space_group": "I4_1md", "share_of_atoms": 0.111, "formation_energy_eV_per_atom": -1.028, "structure_is_from": "the Materials Project"}], "energy_above_that_mixture_meV_per_atom": -35}, "structure": {"cell": {"a": 6.316, "b": 3.465, "c": 10.898, "beta": 90.13}, "sites": [["Ta", "2e", 0.0293, 0.25, 0.2167], ["Ta", "2e", 0.5377, 0.25, 0.1154], ["Ta", "2e", 0.6455, 0.25, 0.4168], ["Mn", "2e", 0.0089, 0.25, 0.5879], ["Mn", "2e", 0.1399, 0.25, 0.9588], ["Mn", "2e", 0.6355, 0.25, 0.7053], ["P", "2e", 0.2408, 0.25, 0.4197], ["P", "2e", 0.2661, 0.25, 0.7506], ["P", "2e", 0.7618, 0.25, 0.9127]], "relaxed_in": "r²SCAN", "before_relaxation": {"source": "a calculated one from the Alexandria database", "space_group": "P2_1/m", "cell": {"a": 6.223, "b": 3.568, "c": 10.651, "beta": 90.6}, "sites": [["Ta", "2e", 0.0227, 0.25, 0.2103], ["Ta", "2e", 0.5267, 0.25, 0.1163], ["Ta", "2e", 0.6489, 0.25, 0.4192], ["Mn", "2e", 0.0056, 0.25, 0.5876], ["Mn", "2e", 0.1474, 0.25, 0.9613], ["Mn", "2e", 0.64, 0.25, 0.7048], ["P", "2e", 0.2342, 0.25, 0.4174], ["P", "2e", 0.2692, 0.25, 0.7528], ["P", "2e", 0.7753, 0.25, 0.92]]}}, "notes_on_the_results": {"notes": ["Through its 5 P, Ta1 shares edges with 5 Ta and 7 Mn, and corners with 11 Ta (Ta–P–Ta 120 to 139°) and 5 Mn. Through its 5 P, Ta2 shares edges with 7 Ta and 5 Mn, and corners with 8 Ta (Ta–P–Ta 136 to 139°) and 8 Mn. Through its 5 P, Ta3 shares edges with 6 Ta and 6 Mn, and corners with 7 Ta (Ta–P–Ta 120 to 138°) and 9 Mn. Through its 4 P, Mn1 shares edges with 5 Ta and 3 Mn, and corners with 8 Ta and 8 Mn (Mn–P–Mn 95 to 139°). Through its 4 P, Mn2 shares edges with 6 Ta and 2 Mn, and corners with 9 Ta and 7 Mn (Mn–P–Mn 97 to 131°). Through its 4 P, Mn3 shares edges with 7 Ta and 1 Mn, and corners with 5 Ta and 11 Mn (Mn–P–Mn 96 to 139°).", "The crystal lies 22 meV per atom above another structure of this formula, one from the Materials Project in space group Pnma. That structure has a formation energy of −0.780 eV per atom and 13.2 Å³ per atom, and is listed with 12 atoms in its primitive cell. On its own mesh of k-points, that structure's gap is zero in r²SCAN (a full calculation may find another magnetic order, and a gap that differs by about 1 eV). The Materials Project or the COD lists a sample in that space group.", "The Mn₂P in the mixture lies 18 meV per atom below a measured form, which is in space group P-62m (COD 1539073)."]}, "run_times": {"relaxation_and_ground_state": ["The learned potential PET-OMat, first guess at the structure, which DFT may not use (18 atoms): 9 s on 4 vCPUs (Intel Xeon).", "r²SCAN single point (18 atoms, 48 k-points, spin-polarised): 10 min on 4 vCPUs (Intel Xeon).", "r²SCAN relaxation, 6 runs (spin-polarised): from 21 s (18 atoms, 162 k-points, 6 steps) to 67 s (36 atoms, 90 k-points, 6 steps) on 16 vCPUs, summing to 4.4 min.", "r²SCAN single point, 55 runs: from 8 s (18 atoms, 180 k-points, spin-polarised, light settings) to 91 s (36 atoms, 96 k-points, spin-polarised, light settings) on 16 vCPUs, summing to 34 min.", "r²SCAN single point with band energies (18 atoms, 384 k-points, bands at 274 k-points, spin-polarised): 1.9 min on 16 vCPUs (Intel Xeon).", "r²SCAN single point with density of states (18 atoms, 72 k-points, 576-point k-mesh for the density of states, spin-polarised): 16 s on 16 vCPUs (AMD EPYC).", "r²SCAN+SOC single point with density of states (18 atoms, 72 k-points, 576-point k-mesh for the density of states): 2.3 min on 16 vCPUs (Intel Xeon).", "Together these used 12 vCPU-hours."]}}